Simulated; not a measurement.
{"property": "binding energies and charge levels of a defect pair", "host": "cubic BN", "formula": "BN", "space_group": "F-43m", "defect": "Si on a site of B next to a vacancy of N", "symbol": "Si_B–v_N", "method": "The defects' values and the gaps are calculated by DFT, and not measured. The main ones are the hybrid HSE06's, with PBE0's and r²SCAN's beside them where those were obtained. The program is the DFT code, a plane-wave PAW code, at 420 eV, with one mean-value k-point in each supercell. In every functional the cell is held at r²SCAN's lattice, and the host's sites and the distances between them are r²SCAN's. At each charge r²SCAN relaxed many starts in the small cell (sites, bonds made or broken, spins and random moves), and the best of those in the main cell. HSE06 then relaxed the best few at the charges that might be stable, with further starts where a carrier might settle on one atom. PBE0, whose gap is wider, relaxed HSE06's lowest states again. Charged cells have Kumagai and Oba's correction (Phys. Rev. B 89, 195205), by our own code, with the static permittivity. Band edges are the perfect crystal's in the same functional, a hybrid's from a coarse mesh plus r²SCAN's change to a fine one, and they aren't shifted to the measured gap. As a check of the size, r²SCAN's lowest structures were relaxed again in the large cell. There is no spin–orbit coupling, dispersion term or vibrational energy. Each run's spin is collinear and fixed. Open shells with no net spin were tried only on dangling bonds in a covalent crystal, or where some moments had turned over by themselves. Holes on separate anions were mostly tried only with parallel spins, so their net spin is undecided.", "known_error": "Against 60 measured levels of pairs, most of them in Si and none a deep one in an oxide, this method's HSE06 missed by 0.09 eV on average and by at most 0.42, so close levels or spins may be in the wrong order, and 14 of the 60 came out metastable or at or beyond a band's edge. Against 18 measured binding energies HSE06 missed by 0.21 eV on average and by at most 0.74, nearly always binding too strongly. Other functionals' values weren't checked against measurements. Levels in wide-gap oxides and nitrides are probably less sure, since they move with the share of exact exchange. The large cell moved about 95% of r²SCAN's levels and bindings by 0.09 eV or less, though it tends to move a layered host's further. Searching 61 defects again, with three times the random moves, found a lower state in HSE06 for 5 of them, by 0.2 to 0.5 eV, and at 7 of 183 stable charges.", "definitions": "The two parts are nearest neighbours of their kinds of site, and an interstitial lies beside its partner or on an atom beside it. A binding energy is the separate parts' energy less the pair's, so it's positive where they attract. At a fixed charge the parts share it in the cheapest way that their counted states allow, which may leave a hole (h⁺) or an electron (e⁻) to the crystal. At a given Fermi level each has its own stable charge, and electrons come and go at that level. A neutral defect is the lowest of its neutral state and its charged ones with their carriers given to the crystal, at the band's edge or self-trapped. Each charge has the lowest sites, shape and spin that were found for it, so a level may join states on unlike sites. Levels are thermodynamic. Stable charges, structures and unlabelled values are HSE06's. A level at or just beyond an edge is of a localised state, and may lie inside the real gap, above all where HSE06's is too narrow. Another functional's values are for the same charges, from its own valence band, and may lie outside its own gap. They're left out where no such state was obtained in it, or its lowest isn't counted. A state isn't counted if a carrier has over 30% of its weight spread on the far half of the atoms, so shallow, hydrogen-like levels are missing, and such a donor or acceptor shows as charged across the gap. Nor is one in which the host breaks down at an extreme charge, by joining its anions with more holes than the parts bring or by further atoms leaving their sites, though most that have a milder charge's shape do count, as do most pairs with v_O at +2. Such states weren't searched in full. A state's energy is its cell's less the perfect cell's, with its electrons exchanged at the valence band's top and no reservoir for its atoms. Its nearest atoms are in Å from its middle. An atom's moment is the spin in its share of the cell, which can be a neighbour's dangling bond's. A small v is a vacancy.", "notes_with_values_in_HSE06_unless_they_name_another_method": ["Some of these results are doubtful; see the notes after them."], "band_gap_eV": {"HSE06": 5.79, "PBE0": 6.56, "r2SCAN": 5.0}, "binding_energies": {"at_fixed_charge": [{"reaction": "Si_B(+1) + v_N(+1) → Si_B–v_N(+2)", "binding_eV": {"HSE06": 0.52, "PBE0": 0.52, "r2SCAN": 0.52, "r2SCAN_in_the_large_cell": 0.5}}, {"reaction": "Si_B(+1) + v_N(0) → Si_B–v_N(+1)", "binding_eV": {"HSE06": 2.58, "PBE0": 2.58, "r2SCAN": 2.54, "r2SCAN_in_the_large_cell": 2.52}}, {"reaction": "Si_B(+1) + v_N(-1) → Si_B–v_N(0)", "binding_eV": {"HSE06": 4.43, "PBE0": 4.43, "r2SCAN": 4.48, "r2SCAN_in_the_large_cell": 4.45}}, {"reaction": "Si_B(0) + v_N(-1) → Si_B–v_N(-1)", "binding_eV": {"HSE06": 6.22, "PBE0": 6.29, "r2SCAN": 6.14}}, {"reaction": "Si_B(-1) + v_N(-1) → Si_B–v_N(-2)", "binding_eV": {"HSE06": 7.35, "PBE0": 7.36, "r2SCAN": 7.24, "r2SCAN_in_the_large_cell": 7.18}}], "by_fermi_level_in_HSE06": [{"fermi_level": "the valence band's top", "reaction": "Si_B(+1) + v_N(+3) + 2 e⁻ → Si_B–v_N(+2)", "binding_eV": {"HSE06": -0.61}}, {"fermi_level": "mid-gap", "reaction": "Si_B(+1) + v_N(+1) + 2 e⁻ → Si_B–v_N(0)", "binding_eV": {"HSE06": 0.85}}, {"fermi_level": "the conduction band's bottom", "reaction": "Si_B(-1) + v_N(-1) → Si_B–v_N(-2)", "binding_eV": {"HSE06": 7.35}}], "between_neutral_defects_in_HSE06": {"binding_eV": {"HSE06": 5.47}, "with_their_carriers_in_the_crystal": []}}, "stable_charges_in_HSE06": [2, 1, 0, -1, -2], "charge_transition_levels": [{"transition": "(+2/+1)", "above_valence_band_eV": {"HSE06": 2.6, "PBE0": 2.97, "r2SCAN": 1.97, "r2SCAN_in_the_large_cell": 1.95}, "below_conduction_band_in_HSE06_eV": 3.2}, {"transition": "(+1/0)", "above_valence_band_eV": {"HSE06": 2.87, "PBE0": 3.24, "r2SCAN": 2.24, "r2SCAN_in_the_large_cell": 2.23}, "below_conduction_band_in_HSE06_eV": 2.93}, {"transition": "(0/-1)", "above_valence_band_eV": {"HSE06": 3.97, "PBE0": 4.35, "r2SCAN": 3.41, "r2SCAN_in_the_large_cell": 3.42}, "below_conduction_band_in_HSE06_eV": 1.82}, {"transition": "(-1/-2)", "above_valence_band_eV": {"HSE06": 4.57, "PBE0": 4.94, "r2SCAN": 4.01, "r2SCAN_in_the_large_cell": 4.02}, "below_conduction_band_in_HSE06_eV": 1.23}], "parts_alone": {"Si_B": {"stable_charges_in_HSE06": [1, -1], "charge_transition_levels": [{"transition": "(+1/-1)", "above_valence_band_eV": {"HSE06": 5.73, "PBE0": 6.11, "r2SCAN": 5.1, "r2SCAN_in_the_large_cell": 5.09}, "below_conduction_band_in_HSE06_eV": 0.06}], "levels_of_metastable_charges_between": [{"transition": "(+1/0)", "above_valence_band_eV": {"HSE06": 5.76, "PBE0": 6.21, "r2SCAN": 5.07}, "below_conduction_band_in_HSE06_eV": 0.03}, {"transition": "(0/-1)", "above_valence_band_eV": {"HSE06": 5.7, "PBE0": 6.01, "r2SCAN": 5.12}, "below_conduction_band_in_HSE06_eV": 0.09}]}, "v_N": {"stable_charges_in_HSE06": [3, 2, 1, 0, -1], "charge_transition_levels": [{"transition": "(+3/+2)", "above_valence_band_eV": {"HSE06": 0.49, "PBE0": 0.87, "r2SCAN": -0.15, "r2SCAN_in_the_large_cell": -0.16}, "below_conduction_band_in_HSE06_eV": 5.31}, {"transition": "(+2/+1)", "above_valence_band_eV": {"HSE06": 0.64, "PBE0": 1.02, "r2SCAN": 0.11, "r2SCAN_in_the_large_cell": 0.1}, "below_conduction_band_in_HSE06_eV": 5.15}, {"transition": "(+1/0)", "above_valence_band_eV": {"HSE06": 4.66, "PBE0": 5.03, "r2SCAN": 3.99, "r2SCAN_in_the_large_cell": 3.98}, "below_conduction_band_in_HSE06_eV": 1.14}, {"transition": "(0/-1)", "above_valence_band_eV": {"HSE06": 4.71, "PBE0": 5.09, "r2SCAN": 4.18, "r2SCAN_in_the_large_cell": 4.16}, "below_conduction_band_in_HSE06_eV": 1.08}], "levels_at_or_just_beyond_an_edge_in_HSE06": [{"transition": "(-1/-3)", "above_valence_band_eV": {"HSE06": 5.92, "PBE0": 6.3, "r2SCAN": 5.24}, "below_conduction_band_in_HSE06_eV": -0.13, "below_conduction_band_in_PBE0_eV": 0.26}]}}, "states": [{"method": "HSE06", "charge": 2, "stable_for_fermi_levels_eV": [0.0, 2.6], "net_spin_μB": 0, "structure": "One Si lies on a 4-fold site of B, with 3 N at 1.74 Å. A 4-fold site of N is empty, 1.31 Å from the Si.", "energy_eV": {"HSE06": -93.421}, "of_which_Kumagai_Oba_correction_eV": 0.977, "nearest_atoms": ["Si 0.38 0.38 -0.38", "N -0.45 1.46 -1.46", "N 1.46 1.46 0.45", "N 1.46 -0.45 -1.46", "B -1.39 0.65 1.39", "B -1.40 -1.40 -0.66", "B 0.66 -1.40 1.40"]}, {"method": "HSE06", "charge": 1, "stable_for_fermi_levels_eV": [2.6, 2.87], "net_spin_μB": 1, "structure": "One Si lies 0.41 Å from a 4-fold site of B, with 3 N at 1.76 to 1.81 Å and 2 B at 2.27 to 2.28 Å. A 4-fold site of N is empty, 1.16 Å from the Si. Its largest moments, in μB, are 0.29 on B, 0.27 on B and 0.16 on Si.", "energy_eV": {"HSE06": -90.824}, "of_which_Kumagai_Oba_correction_eV": 0.243, "nearest_atoms": ["Si -0.34 0.35 0.31", "B -0.67 -1.31 -1.22", "B 1.30 0.68 -1.22", "N -1.49 1.48 -0.40", "B 1.38 -1.39 0.72", "N 0.41 1.47 1.50", "N -1.47 -0.41 1.50"]}, {"method": "HSE06", "charge": 0, "stable_for_fermi_levels_eV": [2.87, 3.97], "net_spin_μB": 2, "structure": "One Si lies 0.55 Å from a 4-fold site of B, with 3 N at 1.85 Å and 3 B at 2.18 to 2.19 Å. A 4-fold site of N is empty, 1.02 Å from the Si. Its largest moments, in μB, are 0.36 on Si, 0.35 on B, 0.35 on B and 0.35 on B.", "energy_eV": {"HSE06": -87.958}, "of_which_Kumagai_Oba_correction_eV": 0, "nearest_atoms": ["Si -0.29 0.29 0.29", "B -0.73 -1.22 -1.22", "B 1.22 -1.22 0.73", "B 1.22 0.73 -1.22", "N -1.51 -0.38 1.51", "N 0.38 1.51 1.51", "N -1.51 1.51 -0.38"]}, {"method": "HSE06", "charge": -1, "stable_for_fermi_levels_eV": [3.97, 4.57], "net_spin_μB": 1, "structure": "One Si lies about midway between a 4-fold site of B and a 4-fold site of N, both empty, with 3 N at 1.89 to 1.97 Å and 3 B at 2.00 to 2.14 Å. Its largest moments, in μB, are 0.37 on B, 0.19 on Si and 0.10 on B.", "energy_eV": {"HSE06": -83.987}, "of_which_Kumagai_Oba_correction_eV": 0.26, "nearest_atoms": ["Si 0.00 0.00 0.00", "N -1.29 1.28 -0.55", "N 0.61 1.27 1.35", "N -1.29 -0.62 1.36", "B 1.43 0.51 -1.31", "B -0.51 -1.45 -1.31", "B 1.45 -1.47 0.55"]}, {"method": "HSE06", "charge": -2, "stable_for_fermi_levels_eV": [4.57, 5.79], "net_spin_μB": 0, "structure": "One Si lies about midway between a 4-fold site of N and a 4-fold site of B, both empty, with 3 B at 1.95 Å and 3 N at 2.04 Å.", "energy_eV": {"HSE06": -79.421}, "of_which_Kumagai_Oba_correction_eV": 1.03, "nearest_atoms": ["Si 0.00 0.00 0.00", "B 1.30 -1.30 0.63", "B -0.63 -1.30 -1.30", "B 1.31 0.62 -1.31", "N -1.40 -0.52 1.40", "N 0.52 1.40 1.40", "N -1.40 1.40 -0.52"]}], "search": {"charges_tried": [-4, -3, -2, -1, 0, 1, 2, 3, 4, 5, 6], "r2SCAN_relaxations_in_the_small_cell": 435, "r2SCAN_relaxations_in_the_main_cell": 40, "HSE06_relaxations": 12}, "host_crystal": {"lattice": "relaxed in r²SCAN", "primitive_cell_Å": ["1.8048 -1.8048 0.0000", "-1.8048 0.0000 -1.8048", "1.8048 1.8048 0.0000"], "atoms_Å": ["B 0.0000 0.0000 0.0000", "N 0.9024 -0.9024 -0.9024"], "static_permittivity_in_r2SCAN_xx_yy_zz": [6.9, 6.9, 6.9], "supercells": {"small": {"atoms": 96, "nearest_image_Å": 8.8}, "main": {"atoms": 216, "nearest_image_Å": 10.8, "matrix": [[-3, 0, 3], [-3, 0, -3], [-3, -6, -3]], "k_point": [0.23, -0.23, -0.25]}, "large": {"atoms": 512, "nearest_image_Å": 14.4}}}, "notes_on_the_results": {"notes_with_values_in_HSE06_unless_they_name_another_method": ["v_N(-3) is metastable: in r²SCAN the same atoms are 3.29 eV lower as another defect, which isn't counted and wasn't itself searched. There: One B lies on a 4-fold site of N, with 3 B at 1.60 Å. A 4-fold site of B is empty, 1.56 Å from the B.", "v_N(-3) has no site that counts as empty, since an atom has moved to within 1 Å of the vacancy's.", "In r²SCAN, at some Fermi levels, the atoms of v_N are lower as another defect of charge -3, which isn't counted. There: One B lies on a 4-fold site of N, with 3 B at 1.60 Å. A 4-fold site of B is empty, 1.56 Å from the B."]}, "run_times": ["search of many r²SCAN relaxations, four at a time, in the small cell, 16 runs (95 to 96 atoms): 275 to 886 s each on 16 vCPUs (AMD EPYC).", "r²SCAN relaxation, in the main cell, 41 runs: 24 to 218 s each on 8 vCPUs (AMD EPYC, Intel Xeon).", "HSE06 band edges, in the primitive cell (2 atoms): 5 s on 32 vCPUs (AMD EPYC).", "r²SCAN band edges, in the primitive cell, 2 runs (2 atoms): 6 to 28 s each on 32 vCPUs (AMD EPYC).", "HSE06 relaxation, in the main cell, 13 runs: 4 to 14 s each on one H100.", "r²SCAN relaxation, in the large cell, 6 runs: 4 to 10 s each on one H100.", "PBE0 relaxation, in the main cell, 6 runs: 4 to 7 s each on one H100.", "PBE0 band edges, in the primitive cell (2 atoms): 5 s on 32 vCPUs (AMD EPYC)."]}